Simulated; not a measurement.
{"formula": "NiIr2", "space_group": "Cmcm", "property": "Mössbauer parameters", "of": {"nucleus": "193Ir"}, "method": {"name": "r²SCAN", "program": "dft", "known_error": "These runs use the DFT code's usual PAW data, as the ground state did."}, "notes": ["The hyperfine field rests on the calculated magnetic order, leaves out its orbital and dipolar parts, which can be as large, and isn't given as a value. It has hardly been tested at this nucleus, and may be several times off.", "Spin–orbit coupling is left out, which can move the gradients at and beside Ir. In our tests it moved some heavy elements' by next to nothing, and Bi's in Bi₂Se₃ by over half.", "The gradients are those of the magnetic state, whose order, uneven filling of the orbitals or slight distortion can give a site a gradient or an asymmetry that the structure's symmetry forbids."], "caution": "The crystal's structure or ground state is in some doubt; see the notes after the results.", "structure": {"cell": {"a": 7.895, "b": 4.563, "c": 4.359}, "sites": [["Ni", "4c", 0, 0.1717, 0.25], ["Ir", "8g", 0.1635, 0.6745, 0.25]], "relaxed_in": "r²SCAN", "starting_structure": "a calculated one from the Alexandria database"}, "values": {"sites": {"Ir": {"isomer_shift_mm_per_s": 0.42, "quadrupole_splitting_mm_per_s": 0.74, "Vzz_1e21_V_per_m2": 4.39, "asymmetry": 0.77, "Vzz_axis": "at 39° to its shortest bond (to Ir)", "contact_hyperfine_field_T": null}}}, "ground_state": {"method": "r²SCAN", "program": "dft", "energy_above_hull_meV_per_atom": 71, "magnetic_order": "antiferromagnetic", "kind_of_order_is_decided_in_this_method": false}, "notes_on_the_results": {"notes": ["The parameters are for atoms at rest. Velocities are for the γ ray of 73 keV. The splitting has the sign of eQVzz, for the ground level's tabulated quadrupole moment Q of +751 mb (Stone, IAEA, INDC(NDS)-0833, 2021).", "At Ir the calculation gives a contact hyperfine field of size 5.4 T.", "By Löwdin's projections in the DFT code, Ir's d orbitals hold 7.89 electrons, and dxy + dx²−y² − (dxz + dyz)/2 − dz² is +0.08, with z along the axis of Vzz. These counts move charge from anions to cations, so they compare only between sites with like neighbours, and to about 0.03 electron. A positive imbalance makes Vzz more positive, but uneven p orbitals, which aren't counted, often outweigh it.", "The isomer shift is against Ir metal, from the density at the nucleus by a straight line that is fitted to the measured shifts of 7 sites. So few sites make the known error itself unsure, and five of them are complex ions, which we calculated in salts of our own choice.", "The remaining notes are on the crystal's structure and ground state.", "Another structure of this formula, one from Alexandria in space group Immm, lies 64 meV per atom below the crystal.", "The magnetic order is undecided, since the lowest states are too close to rank with confidence. Only some starts reach its moments, and DFT often gives such a metal moments that the real one lacks, so this one's may not be real.", "Spin–orbit coupling takes the ground state's largest spin moment from 0.38 to 0.17 μB."]}, "run_times": {"this_property": ["r²SCAN single point with electric field gradients (12 atoms, 1,188 k-points, spin-polarised): 53 s on 16 vCPUs (Intel Xeon).", "r²SCAN single point with electric field gradients on a coarser k-mesh as a check (12 atoms, 576 k-points, spin-polarised): 48 s on 16 vCPUs (Intel Xeon).", "r²SCAN single point (12 atoms, 576 k-points, spin-polarised): 34 s on 16 vCPUs (AMD EPYC).", "Together these used 36 vCPU-minutes."]}}